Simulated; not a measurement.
{"formula": "Cu6ZnIn", "space_group": "Pmm2", "property": "plasma frequency and Fermi velocity", "method": {"name": "r²SCAN", "program": "The DFT code and BoltzTraP2 26.3.1", "known_error": "In our tests on 28 metals, its plasma frequencies missed the measured ones by 13% in the median and were mostly too high, most of all in the magnets Fe and FeSn, at 1.7 and 2.6 times the measured."}, "notes": ["BoltzTraP2 interpolated the bands from 832 irreducible k-points. The sums over the Fermi surface are at 300 K, without spin–orbit coupling. The plasma frequency is Drude's, unscreened. All electrons are taken to have one mean free path λ, which isn't calculated. Correlations that make electrons heavier are left out."], "values": {"plasma_frequency_eV": 8.11, "rms_fermi_velocity_1e5_m_per_s": 10.7, "resistivity_times_mean_free_path_1e-16_ohm_m2": 8.44, "lowest_plasma_frequency_eV": 7.46, "highest_plasma_frequency_eV": 9.02, "resistivity_times_mean_free_path_along_best_axis_1e-16_ohm_m2": 7.0, "resistivity_times_mean_free_path_along_worst_axis_1e-16_ohm_m2": 9.78}, "structure": {"cell": {"a": 4.272, "b": 5.356, "c": 4.498}, "sites": [["Cu", "1a", 0, 0, 0], ["Cu", "1d", 0.5, 0.5, 0.3734], ["Cu", "2g", 0, 0.2644, 0.5347], ["Cu", "2h", 0.5, 0.2642, 0.8698], ["Zn", "1b", 0, 0.5, 0.0339], ["In", "1c", 0.5, 0, 0.3701]], "relaxed_in": "r²SCAN", "starting_structure": "a calculated one from the Alexandria database"}, "ground_state": {"method": "r²SCAN", "program": "dft", "energy_above_hull_meV_per_atom": 28, "magnetic_order": "none"}, "notes_on_the_results": {"notes": ["The plasma frequency is 9.02 eV along a, 7.77 along c and 7.46 along b, with a root mean square of 8.11. On their own k-mesh, these sums have 0.28 states per eV and atom at the Fermi level.", "The resistivity times λ is 7.00 × 10⁻¹⁶ Ω m² along a, 9.05 along c and 9.78 along b, with a harmonic mean of 8.44."]}, "run_times": {"this_property": ["r²SCAN single point with band energies (8 atoms, 420 k-points, bands at 140 k-points): 34 s on 4 vCPUs (AMD EPYC).", "r²SCAN single point with band energies, 4 runs (8 atoms, 420 k-points): from 16 s (bands at 330 k-points) to 31 s (bands at 832 k-points) on 16 vCPUs (AMD EPYC), summing to 81 s.", "BoltzTraP2, band interpolation and Boltzmann transport, 3 runs (8 atoms, 6 bands): from 14 s (330 irreducible k-points) to 27 s (832 irreducible k-points) on 4 vCPUs (Intel Xeon), summing to 59 s.", "Together these used 28 vCPU-minutes."]}}